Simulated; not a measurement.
{"formula": "PuIn", "space_group": "P4/mmm", "property": "relaxed structure and formation energy", "method": {"name": "r²SCAN", "program": "dft", "known_error": "On compounds of Pa to Cm in our tests, with or without rVV10, it missed over 50 measured formation enthalpies by 0.07 to 0.08 eV per atom and 147 volumes by 2.2% on average."}, "notes": ["A learned potential took the relaxation's first steps, and DFT finished it. No distortion of lower symmetry was looked for, except any that an order of spins or orbitals brings, so the crystal may be unstable against one.", "The values with spin–orbit coupling rest on a further run, with no atom moved and the spins started along c. All the others leave it out. With Pa to Cm we haven't tested the coupling's effect on the formation energy against measurement, and it can differ much between functionals and between programs.", "The hull is built from a list of measured and predicted phases of these elements, in the same method. Most of those were relaxed by a learned potential and then loosely by DFT, which in a few left the potential's cell as it was.", "In our tests the cohesive energies of Th to Cm missed by up to 1 eV per atom.", "The density takes Pu's mass number as 244.", "The states at the Fermi level are averaged over about 0.1 eV.", "A partly filled 5f shell has several states in r²SCAN, and a calculation can end in one that is up to 0.1 eV per atom above the lowest, with another gap and another ranking of the magnetic orders. In our tests, r²SCAN's volumes for metals with moments on plutonium ran from 6% too small to 10% too large.", "The moments on plutonium are the spins alone, without the orbital moment, which opposes the spin and is usually as large or larger. The real moments on plutonium, and their order, may be quite different, and in many such metals they vanish. With five 5f electrons plutonium's real moment is about 1 μB at most, and with six it is zero, so a larger spin here doesn't mean a larger real moment.", "Plutonium has no stable isotope, so this crystal is radioactive.", "DFT can miss strong correlation in the 5f bands of plutonium, so the real states at the Fermi level may be quite different.", "r²SCAN can give a metal moments that are too large, or that the real one lacks, and can choose the wrong order."], "caution": "Some of these results are doubtful; see the notes after them.", "values": {"formation_energy_eV_per_atom": -0.427, "energy_above_hull_meV_per_atom": 5, "cohesive_energy_eV_per_atom": 3.25, "band_gap_eV": 0.0, "states_at_fermi_level_per_eV_per_atom": 1.23, "unenhanced_sommerfeld_coefficient_mJ_per_K2_per_mol_of_atoms": 2.91, "density_g_per_cm3": 11.48, "volume_Å3_per_atom": 25.97, "magnetic_order": "antiferromagnetic", "kind_of_order_is_decided_in_this_method": true, "net_moment_μB_per_formula_unit": 0.0, "formation_energy_with_spin_orbit_eV_per_atom": -0.407, "band_gap_with_spin_orbit_eV": 0.0, "states_at_fermi_level_with_spin_orbit_per_eV_per_atom": 1.01, "dimensions_of_bonding": 3, "is_polar": false, "nearest_neighbours_Å": {"In–In": 3.26, "Pu–Pu": 3.26}, "neighbours": {"Pu": "4 Pu at 3.26 Å and 8 In at 3.36 Å [cuboctahedron]", "In": "4 In at 3.26 Å and 8 Pu at 3.36 Å [cuboctahedron]"}, "lowest_mixture_of_other_formulas": [{"formula": "Pu2In3", "space_group": "Cmmm", "share_of_atoms": 0.714, "formation_energy_eV_per_atom": -0.449, "structure_is_by_analogy": true}, {"formula": "Pu3In", "space_group": "Pm-3m", "share_of_atoms": 0.286, "formation_energy_eV_per_atom": -0.39, "structure_is_from": "the Materials Project"}], "energy_above_that_mixture_meV_per_atom": 5}, "structure": {"cell": {"a": 3.256, "c": 4.898}, "sites": [["Pu", "1a", 0, 0, 0], ["In", "1d", 0.5, 0.5, 0.5]], "relaxed_in": "r²SCAN", "before_relaxation": {"source": "a calculated one from the Materials Project", "space_group": "P4/mmm", "cell": {"a": 3.248, "c": 4.907}, "sites": [["Pu", "1a", 0, 0, 0], ["In", "1d", 0.5, 0.5, 0.5]]}}, "notes_on_the_results": {"notes": ["The formation energy is relative to distorted δ-Pu (not its usual form, antiferromagnetic in r²SCAN, unlike the real metal) and tetragonal In.", "Learned potentials relaxed some other structures of this formula and put them higher, and DFT didn't calculate them. The nearest are in space groups Pm-3m, Pbcm and C2/m, and are estimated to lie about 80, 85 and 160 meV per atom higher.", "The relaxed crystal is itself among the listed phases, one from the Materials Project, and the Materials Project or the COD lists a sample in its space group.", "Spin–orbit coupling's change in the states at the Fermi level is so large that it may come from a sharp peak in the density of states, and is then unreliable."]}, "run_times": {"relaxation_and_ground_state": ["r²SCAN single point, 11 runs (spin-polarised): from 5 s (2 atoms, 245 k-points) to 1.8 min (8 atoms, 400 k-points, light settings) on 4 vCPUs (AMD EPYC), summing to 5.1 min.", "r²SCAN relaxation (2 atoms, 1,694 k-points, spin-polarised, 6 steps): 48 s on 4 vCPUs (AMD EPYC).", "r²SCAN relaxation, 5 runs (spin-polarised): from 33 s (2 atoms, 4,046 k-points, 4 steps) to 2.7 min (4 atoms, 1,944 k-points, 5 steps) on 16 vCPUs (AMD EPYC), summing to 6.0 min.", "r²SCAN single point with band energies (4 atoms, 2,000 k-points, bands at 205 k-points, spin-polarised): 21 s on 16 vCPUs (Intel Xeon).", "r²SCAN single point with density of states (4 atoms, 1,350 k-points, spin-polarised): 45 s on 4 vCPUs (AMD EPYC).", "r²SCAN+SOC single point with density of states (4 atoms, 1,350 k-points): 77 s on 16 vCPUs (AMD EPYC).", "Together these used 2.5 vCPU-hours."]}}